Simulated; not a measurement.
{"formula": "Hf2Fe2CoRhAl2", "space_group": "P-4m2", "property": "magnetic ground state among collinear orders", "method": {"name": "r²SCAN", "program": "dft", "known_error": "On insulators without a U in our tests, it told rightly whether a magnet has a net moment or is an antiferromagnet in 124 of 135, missed measured ordered moments by 0.4 μB on average, and gave an order to 9 of 22 that really have none. Its competing phases and elements may have used any of our builds. Put on one zero, their energies agreed within 0.13 meV per atom in nine of ten, but about one magnetic run in fifty ended in another state."}, "notes": ["The values leave out spin–orbit coupling.", "r²SCAN puts the magnetic metals Cr, Fe and Co too low in energy beside many of their compounds, so one that has been made can seem unstable, most of all where that element is among its competing phases.", "In an intermetallic compound, boride, carbide or silicide of a transition metal, the gap in r²SCAN can be too wide as well as too narrow."], "values": {"magnetic_order": "none", "kind_of_order_is_decided_in_this_method": true, "net_moment_μB_per_formula_unit": 0.0}, "structure": {"cell": {"a": 4.276, "c": 6.052}, "sites": [["Hf", "2g", 0, 0.5, 0.2427], ["Fe", "1a", 0, 0, 0], ["Fe", "1c", 0.5, 0.5, 0.5], ["Co", "1b", 0.5, 0.5, 0], ["Rh", "1d", 0, 0, 0.5], ["Al", "2g", 0, 0.5, 0.7515]], "relaxed_in": "r²SCAN", "starting_structure": "a calculated one from the Open Quantum Materials Database"}, "ground_state": {"method": "r²SCAN", "program": "dft", "energy_above_hull_meV_per_atom": 81}, "notes_on_the_results": {"notes": ["This is the lowest state found from six collinear starts. With the two compared states relaxed and with the full k-points, the best magnetic state is antiferromagnetic, with moments of up to 2.2 μB, and lies 32 meV per Fe or Co atom higher."]}}